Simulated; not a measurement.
{"formula": "Ca2MnO4", "space_group": "Pbam", "property": "magnetic ordering temperature, exchange couplings and magnons", "method": {"name": "r²SCAN+U (U = 1.7 eV on Mn) fit to collinear orders' energies, with a classical Monte Carlo", "program": "The DFT code and UppASD 6.0.2", "known_error": "On oxides and fluorides with a U it was mostly too low, and came within a quarter of the measured ordering temperature for 7 of 9 in our first test but only 1 of 11 in a second, where it gave 0.1 to 2 times the measured one, and it was far too high for a ferromagnetic iodide."}, "notes": ["These values belong to the calculated collinear order, which may well not be the real one, and another order would have others.", "The couplings are from the energies of collinear orders, with the relaxed crystal held. 18 runs were made, in cells of up to 42 atoms. The k-meshes have 60 to 180 points.", "The magnons are from linear spin-wave theory without anisotropy.", "The Curie–Weiss temperature is much rougher than an ordering temperature, and can have the wrong sign where couplings compete.", "A coupling's neighbours are the number of such pairs that an atom of its first site has, on average.", "With the same couplings, quantum spins S would have mean-field and Curie–Weiss temperatures (S + 1)/S times as large as these classical ones.", "With a U the couplings and magnons may still be too strong. Classical spins order too low, which can hide that in the temperature.", "The remaining notes are on the crystal's structure and ground state.", "In our tests on oxides, the gap in r²SCAN with a U missed measured ones by 0.5 eV on average, and was about as often too wide as too narrow.", "r²SCAN+U can choose the wrong magnetic order, or give one to a crystal that really has none."], "caution": "The crystal's structure or ground state is in some doubt; see the notes after the results.", "structure": {"cell": {"a": 5.672, "b": 9.327, "c": 3.109}, "sites": [["Ca", "4g", 0.0799, 0.3177, 0], ["Mn", "2b", 0, 0, 0.5], ["O", "4g", 0.2098, 0.0489, 0], ["O", "4h", 0.1254, 0.8141, 0.5]], "relaxed_in": "r²SCAN+U (U = 1.7 eV on Mn)", "starting_structure": "a calculated one from the Open Quantum Materials Database"}, "values": {"neel_temperature_K": 23, "mean_field_temperature_K": 71, "curie_weiss_temperature_K": 66, "model_keeps_the_order": true, "magnon_bandwidth_meV": 26, "fastest_magnon_speed_km_per_s": 0.94, "slowest_magnon_speed_km_per_s": 0.31, "mean_spins_with_what_they_induce_μB": {"Mn": 3.0}, "chief_couplings": [{"pair": "Mn–Mn", "distance_Å": 3.11, "neighbours": 2, "spins": "parallel", "J_meV": 9.2}, {"pair": "Mn–Mn", "distance_Å": 5.46, "neighbours": 4, "spins": "opposed", "J_meV": -0.08}, {"pair": "Mn–Mn", "distance_Å": 5.67, "neighbours": 2, "spins": "parallel", "J_meV": 0.25}, {"pair": "Mn–Mn", "distance_Å": 6.22, "neighbours": 2, "spins": "parallel", "J_meV": -0.7}, {"pair": "Mn–Mn", "distance_Å": 6.28, "neighbours": 8, "spins": "opposed", "J_meV": -0.05}, {"pair": "Mn–Mn", "distance_Å": 6.47, "neighbours": 4, "spins": "parallel", "J_meV": 0.04}]}, "measured": ["Measured on Ca2MnO4 (layered perovskite, I41/acd): Néel temperature 113 K (approximate).", "Measured on Ca2MnO4 (I41/acd): Néel temperature 114 K."], "ground_state": {"method": "r²SCAN+U", "program": "dft", "energy_above_hull_meV_per_atom": 46, "magnetic_order": "antiferromagnetic"}, "notes_on_the_results": {"notes": ["They are fitted to E = −Σ J e·e over pairs of unit vectors, so a positive J favours parallel spins. There are 6 couplings, out to 6.5 Å, which take in those of longer bonds. The fit misses the energies by 0.00 meV per spin, where those energies span 19 meV per spin.", "All of one atom's couplings add up to: Mn +18.3 meV. In such a sum each counts as positive where it favours this order. In the model, parallel spins lie 0.66 meV per spin above this order, with the structure held.", "In the model this order is stable against every small turn, so no spiral, canting or other order lies lower.", "The remaining notes are on the crystal's structure and ground state.", "The crystal lies 46 meV per atom above another structure of this formula, one from the Materials Project in space group I4_1/acd."]}, "run_times": {"this_property": ["r²SCAN+U single point, 18 runs (spin-polarised): from 51 s (14 atoms, 180 k-points) to 5.2 min (42 atoms, 60 k-points) on 4 vCPUs (Intel Xeon), summing to 40 min.", "UppASD, classical Heisenberg Monte Carlo temperature scan with the model's ground state and spin waves (2 spins and 22 couplings per cell, supercells of some thousands of spins): 20 s on 16 vCPUs (AMD EPYC).", "Together these used 2.7 vCPU-hours."]}}